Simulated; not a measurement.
{"formula": "CuBr", "space_group": "F-43m", "property": "the elastic constants, and the bulk, shear and Young's moduli", "method": {"name": "small strains, starting from the crystal as relaxed in RPBE", "program": "our DFT code", "run_in": "RPBE", "as_run": ["Our DFT code strained the relaxed crystal, in RPBE."], "in_general": "The cell is strained slightly along each independent direction, its atoms are relaxed, and the elastic constants are read from the stresses, in the ground state's own method and magnetic order. The moduli are Hill's means for a dense polycrystal at 0 K. They say how a perfect crystal gives at first, and nothing of when it yields or breaks. Our DFT code, VASP or ABINIT gives the forces and stresses, and our own scripts fit the constants to them. Outside our DFT code they also relax the atoms, and they correct VASP's stress for its cutoff."}, "notes": ["Our DFT code strained the relaxed crystal, in RPBE."], "structure": {"cell": {"a": 5.841}, "sites": [["Cu", "4a", 0, 0, 0], ["Br", "4c", 0.25, 0.25, 0.25]], "relaxed_in": "RPBE", "starting_structure": "a measured one from the Crystallography Open Database"}, "values": {"bulk_modulus_in_GPa": 34, "shear_modulus_in_GPa": 12, "Young's_modulus_in_GPa": 32}, "notes_on_the_results": {"notes": ["Elastic constants in GPa (atoms relaxed under strains of about 1%): C₁₁ = 42.4, C₁₂ = 29.2, C₄₄ = 17.8.", "A polycrystal, by Hill's mean: bulk modulus 33.6 GPa, shear modulus 12.0 GPa, Young's modulus 32.1 GPa, Poisson's ratio 0.34."]}, "run_times": {"this_calculation": ["Our DFT code, RPBE relaxation in a fixed cell for the elastic constants, 2 runs (2 atoms, 20×20×20 k-mesh, 3 steps): 11 to 16 s each on 16 vCPUs (Intel Xeon)."]}}